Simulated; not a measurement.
{"material": "amorphous SiO₂/largely crystalline HfO₂ with an oxide layer of 75% Tc and 25% B", "family": "dipole layers between amorphous silica and largely crystalline hafnia", "design": {"dopant": "B", "codopant": "Tc", "share": 75}, "added_cations_1e14_per_cm2": {"B": 1.81, "Tc": 5.44}, "method": "Learned potentials made this structure. NEP89 quenched the two films, and PET-MAD relaxed them, and then, with every mass set to 25 u, melted the middle of the stack at 5000 K, held it at 3200 K for 4.5 ps, cooled it to 1400 K in 9 ps and then to 100 K, and relaxed it. r²SCAN at 500 eV (PAW, Γ point, dipole correction) then relaxed it for up to 12 steps, towards 0.12 eV/Å. Atoms tagged 0 stayed where the potentials put them, and those tagged 2 moved as one body. The undoped stacks' and crystalline oxides' values were calculated beforehand in the DFT code, with the same PAW files. A threshold shift is the vacuum step of a blank, which is the same stack with a layer of HfO₂, less this stack's. In trials with Tc alone, no chain of bonds joined the silica to the hafnia in 8 of 11 cells. The shift of such a cell is that of two separate faces with the oxide between them, and not of a bonded gate stack.", "check_against_measurements": "This method missed its check: for six elements, differences between mean shifts were 0.32 V off, where 0.25 was allowed and predicting no change gives 0.44. That supports a large change's direction, and not its size. The other quantities are unchecked. No measured shift was compared for B. No measured shift was compared for Tc.", "limits": "There is no silicon channel, gate metal or fixed charge, and the layer was put at the interface by hand. The potentials have no explicit long-range electrostatics. PET-MAD's energies favour large dipoles more than r²SCAN's do, so it probably exaggerates differences between layers. The slab's free faces can set its gap. The melt's height is fixed by an assumed volume for each oxide, which the added thickness mostly repeats.", "note": "This is one small glass. Its step scatters from glass to glass by 0.6 to 1.2 V, depending on the layer, so only the mean of many is a prediction. A state's shares are as the DFT code divides it among the atoms, and another division would give other shares.", "zero_of_the_shifts": "The blank only adds HfO₂ to HfO₂, which should shift nothing, yet its vacuum step lies 0.26 ± 0.05 V from that of the stack with no layer, for an unknown cause. So the zero of these shifts is unsure by about that much, and those from the blank were mostly more negative than the measured ones.", "left_out_of_the_mean_because": "the gap was under 0.2 eV", "r2SCAN": {"vacuum_step_hafnia_less_silica_eV": -3.917, "slab_gap_eV": 0.034, "highest_filled_state_shares": {"O": 0.96, "Si": 0.03, "Hf": 0.0, "Tc": 0.01, "B": 0.0}, "lowest_empty_state_shares": {"O": 0.47, "Si": 0.0, "Hf": 0.01, "Tc": 0.51, "B": 0.01}, "threshold_shift_V": 2.535, "largest_force_left_eV_per_angstrom": 0.096, "dopants": {"B": {"effective_coordination_number": 2.43, "oxygen_bond_angstrom": 1.309, "share_of_its_oxygens_on_Si": 0.0, "share_of_its_oxygens_on_Hf": 0.6}, "Tc": {"effective_coordination_number": 3.91, "oxygen_bond_angstrom": 1.726, "share_of_its_oxygens_on_Si": 0.23, "share_of_its_oxygens_on_Hf": 0.19}}, "Si_O_Si_bridges": 45, "oxygens_on_one_Si": 6, "O_O_bonds": 0}, "structure_from_the_learned_potentials": {"cell_angstrom": [10.5, 10.5, 32.0], "elements": "O O O O O O O O Si O Si O O O Si O Si O O Si O Si O O Si Si Si O O O Si O O O Si O Si O O O Si O O O O O O O O Si Si Si Si O Si O O O O Si O O Si O Si O Si O O O Si Si Hf O O Hf Hf O O O O Hf O O O O O Hf O Hf O O O O Hf O O Hf O Hf O Hf O O O O O O Hf O O O O Hf Hf Hf O Hf O O Hf O O O Hf O Hf O O O Hf Hf O O Hf O Hf O O O Hf O Hf O O O O O Tc O O O B O O Tc O B O O O O O O O O O O O Tc Tc O Tc O O Tc", "tags": "00101010110110110010100000011110010101010110100010100010111100111010101121212222121221211112112121121212221122221211212211212212212211211112121111111111111111111111111111111111", "positions_angstrom": [[5.346, 7.885, 5.759], [6.791, 5.822, 6.159], [6.558, 1.574, 10.352], [0.037, 2.566, 6.975], [8.012, 7.288, 11.808], [3.437, 4.273, 8.394], [1.167, 5.229, 12.057], [1.665, 0.792, 6.006], [5.174, 10.049, 13.205], [6.509, 9.237, 12.844], [1.586, 2.216, 6.769], [7.353, 5.135, 10.224], [9.152, 10.021, 15.19], [2.336, 8.826, 7.505], [7.766, 0.636, 9.825], [1.73, 3.488, 10.168], [7.77, 0.373, 6.607], [4.191, 5.452, 6.135], [5.855, 5.811, 12.199], [1.474, 7.513, 7.981], [5.392, 3.199, 12.063], [8.383, 5.905, 6.429], [7.542, 0.557, 8.203], [5.347, 9.317, 7.955], [9.937, 8.491, 6.219], [5.214, 8.133, 9.07], [2.143, 9.734, 6.144], [2.235, 7.079, 13.66], [9.26, 9.262, 12.783], [3.895, 8.61, 9.862], [9.782, 1.605, 11.77], [5.153, 6.782, 8.154], [8.458, 3.424, 8.294], [3.597, 4.795, 13.2], [2.932, 2.97, 9.209], [4.798, 0.637, 12.069], [5.375, 6.476, 6.557], [6.199, 7.599, 10.198], [8.534, 5.994, 8.054], [3.855, 9.171, 13.54], [9.028, 3.075, 6.796], [0.53, 0.686, 12.197], [9.976, 4.894, 9.914], [8.937, 9.77, 6.308], [2.019, 8.808, 11.706], [9.098, 7.178, 5.682], [3.725, 9.862, 5.703], [1.899, 6.135, 7.202], [10.157, 3.172, 11.815], [8.52, 4.809, 9.164], [6.859, 6.426, 11.095], [2.922, 4.879, 6.963], [5.168, 9.394, 6.326], [10.449, 7.977, 7.673], [7.923, 8.919, 12.025], [0.84, 8.941, 5.44], [7.739, 9.698, 10.574], [4.064, 2.233, 10.054], [9.156, 1.338, 10.278], [2.538, 5.877, 12.611], [6.382, 10.398, 5.893], [2.355, 1.893, 8.155], [2.703, 7.855, 10.616], [3.303, 6.535, 11.33], [5.171, 4.535, 12.906], [8.192, 1.866, 6.099], [5.206, 1.897, 11.139], [2.261, 3.598, 6.171], [1.611, 7.328, 9.554], [8.988, 4.465, 5.944], [2.304, 8.681, 13.307], [0.519, 4.216, 10.966], [3.953, 2.411, 26.135], [3.934, 7.47, 22.172], [2.664, 4.164, 26.505], [0.163, 7.589, 21.152], [1.287, 4.163, 25.035], [0.165, 9.414, 24.739], [7.945, 5.906, 24.545], [7.939, 9.408, 24.544], [0.413, 7.386, 19.001], [3.95, 9.411, 26.136], [9.299, 7.583, 22.721], [5.418, 5.912, 24.738], [5.104, 7.661, 26.556], [6.441, 5.91, 21.012], [2.691, 9.412, 24.553], [0.154, 4.28, 21.068], [3.901, 4.53, 16.472], [2.827, 2.574, 22.401], [9.279, 4.203, 22.625], [7.909, 7.66, 26.497], [9.375, 5.924, 20.814], [1.492, 4.11, 22.879], [1.286, 7.664, 25.037], [1.492, 7.673, 22.919], [2.658, 0.662, 26.507], [5.579, 7.83, 21.094], [7.079, 2.471, 20.917], [3.955, 5.911, 26.133], [1.4, 9.313, 20.944], [6.538, 4.163, 25.03], [6.835, 0.651, 22.837], [10.35, 7.664, 26.56], [5.106, 4.162, 26.558], [2.661, 7.664, 26.509], [4.518, 2.112, 21.424], [2.009, 3.073, 20.56], [9.198, 9.411, 26.128], [2.695, 5.915, 24.552], [0.168, 2.414, 24.739], [5.414, 9.414, 24.74], [2.748, 5.505, 18.652], [9.2, 2.413, 26.129], [8.221, 9.308, 22.433], [5.88, 0.664, 21.013], [5.101, 0.663, 26.56], [8.404, 2.348, 22.454], [7.908, 0.664, 26.493], [10.348, 0.662, 26.557], [2.725, 5.921, 22.5], [1.958, 0.752, 22.728], [7.911, 4.165, 26.506], [1.468, 5.925, 21.002], [6.531, 0.663, 25.028], [7.942, 2.42, 24.545], [2.739, 9.341, 22.381], [0.17, 5.914, 24.744], [10.352, 4.161, 26.559], [4.414, 9.813, 21.403], [1.285, 0.663, 25.035], [9.2, 5.91, 26.131], [6.75, 7.684, 22.876], [0.666, 5.913, 16.624], [6.534, 7.663, 25.027], [4.03, 4.418, 22.254], [5.692, 3.975, 21.183], [1.438, 1.067, 19.425], [9.411, 9.137, 20.717], [2.693, 2.409, 24.553], [8.06, 5.904, 22.412], [5.415, 2.414, 24.74], [10.468, 0.378, 20.626], [4.361, 7.31, 16.786], [0.107, 4.432, 18.954], [8.751, 6.216, 17.759], [7.64, 9.256, 17.568], [5.932, 4.278, 14.331], [3.645, 4.216, 18.074], [8.684, 4.254, 15.254], [6.78, 4.138, 22.906], [6.89, 9.347, 20.873], [1.98, 2.262, 19.42], [3.988, 10.172, 17.036], [1.223, 9.514, 14.148], [10.163, 0.146, 13.977], [6.25, 0.726, 18.989], [4.642, 7.556, 17.95], [9.155, 0.658, 19.022], [9.947, 2.375, 21.016], [7.723, 1.34, 16.701], [8.799, 1.278, 13.046], [5.021, 2.183, 16.872], [0.283, 1.478, 14.803], [6.661, 4.711, 17.048], [5.456, 0.374, 14.632], [9.402, 0.498, 22.487], [2.895, 1.485, 15.305], [5.02, 4.089, 19.19], [7.191, 4.993, 15.468], [10.373, 5.983, 18.088], [4.938, 7.723, 19.203], [4.324, 0.925, 15.964], [2.588, 2.74, 18.246], [7.357, 6.634, 15.181], [7.718, 0.355, 18.045]]}, "structure_after_r2SCAN": {"cell_angstrom": [10.5, 10.5, 32.0], "elements": "O O O O O O O O Si O Si O O O Si O Si O O Si O Si O O Si Si Si O O O Si O O O Si O Si O O O Si O O O O O O O O Si Si Si Si O Si O O O O Si O O Si O Si O Si O O O Si Si Hf O O Hf Hf O O O O Hf O O O O O Hf O Hf O O O O Hf O O Hf O Hf O Hf O O O O O O Hf O O O O Hf Hf Hf O Hf O O Hf O O O Hf O Hf O O O Hf Hf O O Hf O Hf O O O Hf O Hf O O O O O Tc O O O B O O Tc O B O O O O O O O O O O O Tc Tc O Tc O O Tc", "tags": "00101010110110110010100000011110010101010110100010100010111100111010101121212222121221211112112121121212221122221211212211212212212211211112121111111111111111111111111111111111", "positions_angstrom": [[5.346, 7.885, 5.759], [6.791, 5.822, 6.159], [6.57, 1.556, 10.366], [0.037, 2.566, 6.975], [8.008, 7.266, 11.808], [3.437, 4.273, 8.394], [1.159, 5.223, 12.065], [1.665, 0.792, 6.006], [5.186, 10.038, 13.17], [6.523, 9.228, 12.834], [1.586, 2.216, 6.769], [7.337, 5.13, 10.21], [9.205, 9.86, 15.19], [2.336, 8.826, 7.505], [7.775, 0.628, 9.816], [1.732, 3.482, 10.175], [7.77, 0.373, 6.607], [4.191, 5.452, 6.135], [5.848, 5.794, 12.182], [1.474, 7.513, 7.981], [5.434, 3.154, 12.113], [8.383, 5.905, 6.429], [7.542, 0.557, 8.203], [5.347, 9.317, 7.955], [9.937, 8.491, 6.219], [5.214, 8.133, 9.07], [2.143, 9.734, 6.144], [2.281, 7.055, 13.666], [9.292, 9.223, 12.751], [3.896, 8.604, 9.863], [9.805, 1.564, 11.778], [5.153, 6.782, 8.154], [8.458, 3.424, 8.294], [3.598, 4.756, 13.173], [2.932, 2.97, 9.209], [4.782, 0.615, 12.044], [5.375, 6.476, 6.557], [6.196, 7.608, 10.208], [8.534, 5.994, 8.054], [3.881, 9.17, 13.575], [9.028, 3.075, 6.796], [0.54, 0.609, 12.188], [9.954, 4.871, 9.953], [8.937, 9.77, 6.308], [2.054, 8.789, 11.718], [9.098, 7.178, 5.682], [3.725, 9.862, 5.703], [1.899, 6.135, 7.202], [10.201, 3.124, 11.844], [8.52, 4.809, 9.164], [6.852, 6.417, 11.079], [2.922, 4.879, 6.963], [5.168, 9.394, 6.326], [10.449, 7.977, 7.673], [7.931, 8.897, 12.001], [0.84, 8.941, 5.44], [7.755, 9.687, 10.565], [4.076, 2.263, 10.07], [9.164, 1.32, 10.292], [2.544, 5.853, 12.596], [6.382, 10.398, 5.893], [2.355, 1.893, 8.155], [2.707, 7.838, 10.604], [3.303, 6.515, 11.32], [5.174, 4.522, 12.89], [8.192, 1.866, 6.099], [5.214, 1.889, 11.136], [2.261, 3.598, 6.171], [1.605, 7.323, 9.557], [8.988, 4.465, 5.944], [2.34, 8.654, 13.305], [0.52, 4.194, 10.976], [4.156, 2.429, 26.065], [4.088, 7.481, 22.075], [2.867, 4.182, 26.435], [0.319, 7.607, 21.058], [1.491, 4.181, 24.966], [0.369, 9.431, 24.669], [8.148, 5.924, 24.475], [8.143, 9.426, 24.474], [0.546, 7.381, 18.925], [4.153, 9.429, 26.066], [9.473, 7.6, 22.648], [5.622, 5.93, 24.668], [5.307, 7.679, 26.487], [6.599, 5.925, 20.961], [2.895, 9.429, 24.483], [0.317, 4.296, 20.969], [3.896, 4.467, 16.258], [2.988, 2.596, 22.316], [9.463, 4.22, 22.552], [8.113, 7.678, 26.427], [9.522, 5.937, 20.75], [1.664, 4.137, 22.821], [1.49, 7.682, 24.967], [1.665, 7.683, 22.856], [2.862, 0.679, 26.437], [5.743, 7.847, 21.02], [7.23, 2.473, 20.844], [4.159, 5.929, 26.063], [1.54, 9.339, 20.886], [6.742, 4.181, 24.96], [7.008, 0.668, 22.78], [10.554, 7.682, 26.491], [5.309, 4.18, 26.488], [2.865, 7.682, 26.439], [4.68, 2.115, 21.388], [2.153, 3.088, 20.5], [9.402, 9.429, 26.058], [2.899, 5.933, 24.482], [0.371, 2.431, 24.669], [5.618, 9.431, 24.67], [2.964, 5.465, 18.512], [9.403, 2.43, 26.059], [8.398, 9.327, 22.353], [6.035, 0.676, 20.954], [5.305, 0.68, 26.49], [8.558, 2.384, 22.366], [8.112, 0.682, 26.423], [10.552, 0.68, 26.487], [2.89, 5.934, 22.416], [2.147, 0.766, 22.699], [8.114, 4.182, 26.436], [1.629, 5.94, 20.927], [6.735, 0.681, 24.958], [8.145, 2.438, 24.475], [2.892, 9.356, 22.295], [0.374, 5.932, 24.674], [10.556, 4.179, 26.489], [4.584, 9.822, 21.36], [1.488, 0.681, 24.965], [9.403, 5.928, 26.061], [6.924, 7.705, 22.816], [0.776, 5.952, 16.514], [6.737, 7.681, 24.957], [4.195, 4.436, 22.172], [5.836, 3.985, 21.065], [1.61, 1.081, 19.375], [9.559, 9.144, 20.629], [2.897, 2.427, 24.484], [8.22, 5.91, 22.328], [5.619, 2.431, 24.67], [10.588, 0.405, 20.491], [4.746, 7.094, 16.743], [0.262, 4.47, 18.871], [8.86, 6.209, 17.689], [7.739, 9.171, 17.565], [5.929, 4.328, 14.345], [3.855, 4.186, 17.885], [8.649, 4.332, 15.279], [6.968, 4.139, 22.833], [7.054, 9.367, 20.817], [2.144, 2.29, 19.342], [4.079, 10.141, 16.965], [1.251, 9.48, 14.16], [10.18, 0.068, 13.997], [6.377, 0.701, 18.922], [4.953, 7.467, 17.886], [9.274, 0.668, 18.899], [10.079, 2.398, 20.912], [7.775, 1.198, 16.569], [8.842, 1.214, 13.063], [5.064, 2.201, 16.845], [0.253, 1.421, 14.812], [6.61, 4.817, 17.054], [5.493, 0.413, 14.588], [9.565, 0.522, 22.384], [2.929, 1.464, 15.281], [5.155, 4.032, 19.155], [7.16, 5.083, 15.469], [10.492, 6.001, 17.978], [5.145, 7.765, 19.138], [4.371, 0.93, 15.922], [2.734, 2.756, 18.182], [7.333, 6.714, 15.15], [7.82, 0.288, 17.957]]}, "run_times": ["melt and quench of 2 cells with the learned potential PET-MAD, 64 runs (176 atoms): 3,810 to 7,221 s each on 4 vCPUs (AMD EPYC).", "r²SCAN relaxation, 127 runs (176 atoms): 197 to 989 s each on 16 vCPUs (AMD EPYC, Intel Xeon).", "HSE06 single point, 3 runs (176 atoms): 1,290 to 1,454 s each on 16 vCPUs (AMD EPYC, Intel Xeon)."]}